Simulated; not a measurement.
{"formula": "KCN", "space_group": "Pmmn", "property": "large polarons", "method": {"name": "r²SCAN, by Fröhlich's model and Feynman's solution of it, from the band masses, the Born charges and the vibrations at Γ", "program": "dft", "known_error": "In our tests on six simple semiconductors and halides, the electrons' coupling lay within 20% of the value that follows from measurements in five (listed by Devreese, arXiv:cond-mat/0004497) and was half of it in CuCl (whose measured phonon we took from memory), and holes, edges of d or f bands and compounds of Pb, Bi or Po weren't tested."}, "notes": ["Masses are in electron masses, at the polar phonons' energy from each band edge, and α is the Fröhlich coupling. The model leaves out short-range forces, which can trap a carrier whatever its α.", "Here k is in the reciprocal vectors of the cell that is given.", "The remaining notes are on the crystal's structure and ground state.", "The gap in r²SCAN is typically 20 to 30% too narrow, by our tests."], "caution": "Some of these results are doubtful; see the notes after them.", "structure": {"origin_choice": 2, "cell": {"a": 4.199, "b": 6.085, "c": 5.3}, "sites": [["K", "2a", 0.25, 0.25, 0.225], ["C", "2b", 0.25, 0.75, 0.3593], ["N", "2b", 0.25, 0.75, 0.1387]], "relaxed_in": "r²SCAN", "starting_structure": "a calculated one from the Materials Cloud three-dimensional crystals database, as copied in the data set Massive Atomic Diversity"}, "values": {"electron_frohlich_coupling": 6.89, "electron_polaron_binding_meV": null, "electron_polaron_mass_m_e": null, "hole_frohlich_coupling": 11.5, "hole_polaron_binding_meV": null, "hole_polaron_mass_m_e": null, "mean_longitudinal_polar_phonon_meV": 28}, "ground_state": {"method": "r²SCAN", "program": "dft", "energy_above_hull_meV_per_atom": 121, "magnetic_order": "none"}, "notes_on_the_results": {"notes": ["ε∞ is 2.03 and ε₀ is 4.44, and 1/ε∞ − 1/ε₀, as a mean over directions, is 0.269. The longitudinal polar modes that screen most lie at about 29 meV.", "Electrons, at Γ: the conductivity mass is 1.2, and α uses ⟨√m⟩² = 1.4. Summed over the polar modes, α is 6.89, and with a mean phonon of 28 meV the length √(ħ/2mω) is 10.0 Å. The polaron is bound by 223 meV, and its mass is 41. With the band's anisotropy, the coupling is taken to add to the polaron's mass as α = 8.09 would in a round band. By direction and band, the masses run from about 0.67 to 3.1 or more, so one mass stands for them only roughly. The polaron's binding and mass count as no value, since so strongly coupled a carrier may well trap itself and hop, which a large polaron's model doesn't describe.", "Holes, at the zone-boundary point k = (0, 0, 0.5): the conductivity mass is 3.6, and α uses ⟨√m⟩² = 3.7. Summed over the polar modes, α is 11.53, and with a mean phonon of 28 meV the length √(ħ/2mω) is 6.1 Å. The polaron is bound by 473 meV, and its mass is 910. The polaron's binding and mass count as no value, since so strongly coupled a carrier may well trap itself and hop, which a large polaron's model doesn't describe."]}, "run_times": {"this_property": ["r²SCAN DFPT Γ-point phonons, permittivity and Born charges with their ground state (6 atoms, 72 k-points, further k-points of its own for the field's response): 31 s on 4 vCPUs (Intel Xeon).", "r²SCAN single point with band energies, 3 runs (6 atoms, 72 k-points): from 6 s (bands at 56 k-points) to 6 s (bands at 10 k-points) on 4 vCPUs (Intel Xeon), summing to 18 s.", "Together these used 3.3 vCPU-minutes."]}}